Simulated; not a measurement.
{"formula": "C12H10O2S2", "space_group": "P2_1/c", "property": "electric field gradients and quadrupole couplings", "method": {"name": "r²SCAN+rVV10", "program": "dft", "known_error": "In our tests on 74 crystals, 83 quadrupole couplings of various elements lay typically 10% from the measured ones, and within 25% four times in five, though small ones can be far off."}, "notes": ["The gradients are for atoms at rest. Vzz is the tensor's principal value of largest size. A coupling is the size of eQVzz/h, for the isotope's tabulated quadrupole moment Q (Stone, IAEA, INDC(NDS)-0833, 2021). A site's number counts its element's sites in the structure's order.", "Our tests had no ²H. Where water or a CH₃, NH₃ or NH₄ group turns, a measured coupling is an average, and can be far smaller.", "The remaining notes are on the crystal's structure and ground state.", "In a crystal of molecules, the gap in r²SCAN+rVV10 was typically 35 to 45% narrower than by G₀W₀ in our tests."], "structure": {"cell": {"a": 5.464, "b": 6.115, "c": 16.63, "beta": 106.98}, "sites": [["C", "4e", 0.0087, 0.2197, 0.0838], ["C", "4e", 0.0822, 0.0997, 0.0151], ["C", "4e", 0.16, 0.0881, 0.6187], ["C", "4e", 0.325, 0.7421, 0.2014], ["C", "4e", 0.3576, -0.0094, 0.5957], ["C", "4e", 0.4502, 0.6998, 0.1422], ["H", "4e", 0.0679, 0.2133, 0.963], ["H", "4e", 0.2851, 0.0559, 0.038], ["H", "4e", 0.3575, 0.6249, 0.746], ["H", "4e", 0.3986, 0.1969, 0.8666], ["H", "4e", 0.4339, 0.0587, 0.548], ["O", "4e", 0.1709, 0.6611, 0.3909], ["S", "4e", 0.0943, 0.5537, 0.1997]], "relaxed_in": "r²SCAN+rVV10", "starting_structure": "a measured one from the Crystallography Open Database"}, "values": {"sites": {"C1": {"Vzz_1e21_V_per_m2": 4.72, "asymmetry": 0.18}, "C2": {"Vzz_1e21_V_per_m2": 0.69, "asymmetry": 0.41}, "C3": {"Vzz_1e21_V_per_m2": -2.0, "asymmetry": 0.59}, "C4": {"Vzz_1e21_V_per_m2": -2.63, "asymmetry": 0.29}, "C5": {"Vzz_1e21_V_per_m2": 2.68, "asymmetry": 0.11}, "C6": {"Vzz_1e21_V_per_m2": 2.28, "asymmetry": 0.27}, "H1": {"Vzz_1e21_V_per_m2": 2.72, "asymmetry": 0.04, "isotope": "2H", "quadrupole_coupling_size_MHz": 0.188, "highest_NQR_line_MHz": 0.143}, "H2": {"Vzz_1e21_V_per_m2": 2.69, "asymmetry": 0.04, "isotope": "2H", "quadrupole_coupling_size_MHz": 0.186, "highest_NQR_line_MHz": 0.142}, "H3": {"Vzz_1e21_V_per_m2": 2.9, "asymmetry": 0.07, "isotope": "2H", "quadrupole_coupling_size_MHz": 0.201, "highest_NQR_line_MHz": 0.154}, "H4": {"Vzz_1e21_V_per_m2": 2.82, "asymmetry": 0.06, "isotope": "2H", "quadrupole_coupling_size_MHz": 0.195, "highest_NQR_line_MHz": 0.149}, "H5": {"Vzz_1e21_V_per_m2": 2.96, "asymmetry": 0.07, "isotope": "2H", "quadrupole_coupling_size_MHz": 0.204, "highest_NQR_line_MHz": 0.157}, "O": {"Vzz_1e21_V_per_m2": -17.4, "asymmetry": 0.19, "Vzz_axis": "at 90° to its shortest bond (to C)", "isotope": "17O", "quadrupole_coupling_size_MHz": 10.8, "highest_NQR_line_MHz": 3.21}, "S": {"Vzz_1e21_V_per_m2": 15.3, "asymmetry": 0.34, "isotope": "33S", "quadrupole_coupling_size_MHz": 25.7, "highest_NQR_line_MHz": 13.1}}}, "ground_state": {"method": "r²SCAN+rVV10", "program": "dft", "energy_above_hull_meV_per_atom": 203, "magnetic_order": "none"}, "notes_on_the_results": {"notes": ["By Löwdin's projections, O's p orbital along the axis of Vzz holds 1.86 electrons, and the two across it 1.45 each on average. These counts move charge from anions to cations, so they compare only between sites with like neighbours, and to about 0.03 electron. In our tests such counts followed large changes of a gradient, but not always those of about 10%.", "The remaining notes are on the crystal's structure and ground state.", "Its volume ends 7% smaller than in the measured structure from which it began. The calculation leaves out thermal and zero-point expansion."]}, "run_times": {"this_property": ["r²SCAN+rVV10 single point with electric field gradients (52 atoms, 72 k-points): 15 s on 16 vCPUs (Intel Xeon).", "r²SCAN+rVV10 single point (52 atoms, 72 k-points): 25 s on 16 vCPUs (Intel Xeon).", "Together these used 11 vCPU-minutes."]}}